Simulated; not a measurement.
{"formula": "CuBe2GaSe4", "space_group": "I-42m", "property": "second-order optical susceptibility", "method": {"name": "r²SCAN perturbation theory to third order, for the electrons at low frequency with the ions held", "program": "The DFT code, with our own scripts for the figures over directions", "known_error": "In our tests on 17 crystals with gaps over 1.5 eV in r²SCAN, a main entry was typically 15% from the one measured with infrared light and at worst 3 times it, in NaNO₂, and small entries were far rougher."}, "notes": ["The response has local fields but no excitons, and keeps r²SCAN's own gap, which is about 2.1 eV on its k-mesh, though a mesh can miss the band edges.", "d is half of χ⁽²⁾, in Voigt's notation with x, y and z along a, b and c. Symmetry, and Kleinman's at low frequency, gives the entries that aren't listed, and all change sign in the inverted crystal.", "A powder's d is Kurtz and Perry's root mean square over orientations, which ignores phase matching. The largest d is a size, without its sign.", "Miller's ratio is the powder's d over the cube of the mean linear susceptibility.", "Copper's filled 3d levels lie too high in r²SCAN, which often makes the gap far too narrow, so the electrons' response may be several times too large.", "A direction in square brackets is a lattice vector's.", "The remaining notes are on the crystal's structure and ground state.", "r²SCAN puts Cu's and Ag's filled d levels too high, so such a compound's gap is typically 0.6 to 1.1 eV too narrow, and can close."], "values": {"powder_d_pm_per_V": 6.63, "largest_d_with_pump_and_harmonic_polarised_alike_pm_per_V": 9.06, "light_polarised_for_that_d": "along [221]", "d_pm_per_V": {"d14": 7.84}, "refractive_indices_for_light_polarised": {"across c": 2.634, "along c": 2.649}, "miller_ratio_pm_per_V": 0.031}, "structure": {"cell": {"a": 5.37, "c": 10.769}, "sites": [["Cu", "2a", 0, 0, 0], ["Be", "4d", 0, 0.5, 0.25], ["Ga", "2b", 0, 0, 0.5], ["Se", "8i", 0.248, 0.248, 0.1355]], "relaxed_in": "r²SCAN", "starting_structure": "a calculated one, made by putting other elements into a structure from the Materials Project or the Crystallography Open Database and relaxing it with the learned potential PET-OMat"}, "ground_state": {"method": "r²SCAN", "program": "dft", "energy_above_hull_meV_per_atom": 26, "magnetic_order": "none"}, "run_times": {"this_property": ["r²SCAN DFPT Raman tensors and χ⁽²⁾ with their ground state (8 atoms, 5×5×5 k-mesh, 6×6×6 k-mesh for the density and further k-points of its own for the field's response): 98 s on 16 vCPUs (AMD EPYC)."]}}